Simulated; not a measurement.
{"formula": "Cu2AlBS4", "space_group": "I-4", "property": "Seebeck coefficient against doping and temperature", "of": {"carriers": "electrons"}, "method": {"name": "Boltzmann equation at a constant relaxation time, on r²SCAN's bands with spin–orbit coupling", "program": "The DFT code and BoltzTraP2 26.3.1"}, "notes": ["BoltzTraP2 interpolated the bands from 220 k-points that symmetry leaves distinct, and misses further points near the edges by about 1 meV.", "Each mass is that of one parabolic band with as many electrons and the same conductivity or Seebeck coefficient.", "The values without an axis are for grains of all orientations side by side.", "While one sign of carrier conducts, the coefficient depends on how the relaxation time changes with energy, and not on its length. The second set of values has scattering in proportion to the density of states, which in doped crystals missed measurements by more, nearly always falling short, and sometimes had the wrong sign.", "Doping only moves the Fermi level in the static crystal's bands, which is crude at 10²¹ per cm³. Phonon drag and polarons are left out, and whether the crystal can be so doped or so heated isn't calculated.", "The remaining notes are on the crystal's structure and ground state.", "r²SCAN puts Cu's and Ag's filled d levels too high, so such a compound's gap is typically 0.6 to 1.1 eV too narrow, and can close."], "caution": "Some of these results are doubtful; see the notes after them.", "structure": {"cell": {"a": 5.122, "c": 9.85}, "sites": [["Cu", "2a", 0, 0, 0], ["Cu", "2c", 0, 0.5, 0.25], ["Al", "2b", 0, 0, 0.5], ["B", "2d", 0, 0.5, 0.75], ["S", "8g", 0.2192, 0.2794, 0.6362]], "relaxed_in": "r²SCAN", "starting_structure": "a calculated one, made by putting other elements into a structure from the Materials Project or the Crystallography Open Database and relaxing it with the learned potential PET-OMat"}, "values": {"net_doping_per_cm3": [1e+18, 1e+19, 1e+20, 1e+21], "seebeck_coefficient_microvolt_per_K": {"300 K": [-402, -211, -70, -48], "600 K": [-505, -311, -152, -87], "900 K": [-596, -400, -228, -120]}, "seebeck_coefficient_with_scattering_by_density_of_states_microvolt_per_K": {"300 K": [-352, -167, -38, -26], "600 K": [-439, -245, -73, -14], "900 K": [-495, -299, -116, -16]}, "seebeck_coefficient_by_axis_microvolt_per_K": {"a": {"300 K": [-401, -210, -68, -42], "600 K": [-500, -305, -142, -79], "900 K": [-582, -387, -214, -115]}, "c": {"300 K": [-406, -216, -76, -58], "600 K": [-525, -332, -183, -100], "900 K": [-633, -438, -266, -128]}}, "conductivity_over_relaxation_time_1e18_per_ohm_m_s": {"300 K": [0.059, 0.58, 5.5, 39], "600 K": [0.055, 0.55, 5.1, 38], "900 K": [0.05, 0.49, 4.7, 36]}, "conductivity_over_relaxation_time_by_axis_1e18_per_ohm_m_s": {"a": {"300 K": [0.07, 0.69, 6.4, 36], "600 K": [0.064, 0.64, 5.8, 36], "900 K": [0.055, 0.55, 5.0, 34]}, "c": {"300 K": [0.036, 0.36, 3.7, 44], "600 K": [0.037, 0.37, 3.8, 43], "900 K": [0.038, 0.38, 3.9, 40]}}, "fermi_level_above_the_conduction_band_bottom_eV": {"300 K": [-0.06, 0.01, 0.15, 0.39], "600 K": [-0.17, -0.04, 0.12, 0.38], "900 K": [-0.32, -0.13, 0.07, 0.35]}, "conductivity_mass_in_electron_masses": {"300 K": [0.48, 0.49, 0.52, 0.72], "600 K": [0.51, 0.51, 0.55, 0.74], "900 K": [0.57, 0.57, 0.61, 0.78]}, "seebeck_mass_in_electron_masses": {"300 K": [0.49, 0.49, 0.52, 1.6], "600 K": [0.55, 0.56, 0.67, 1.5], "900 K": [0.74, 0.75, 0.88, 1.5]}, "highest_power_factor_over_relaxation_time_1e10_W_per_m_K2_s": {"300 K": 9.9, "600 K": 29, "900 K": 52}, "doping_at_that_power_factor_per_cm3": {"300 K": 7e+20, "600 K": 9e+20, "900 K": 1e+21}, "seebeck_coefficient_at_that_power_factor_microvolt_per_K": {"300 K": -59, "600 K": -90, "900 K": -120}, "with_a_coefficient_of_at_least_100_microvolt_per_K": {"highest_power_factor_over_relaxation_time_1e10_W_per_m_K2_s": {"300 K": 3.0, "600 K": 29}, "doping_at_that_power_factor_per_cm3": {"300 K": 3e+19, "600 K": 7e+20}, "seebeck_coefficient_at_that_power_factor_microvolt_per_K": {"300 K": -131, "600 K": -100}}, "gap_of_these_bands_eV": 2.14}, "ground_state": {"method": "r²SCAN", "program": "dft", "energy_above_hull_meV_per_atom": 12, "magnetic_order": "none"}, "notes_on_the_results": {"notes": ["The bands have a gap of 2.14 eV, against a gap of 2.15 eV without spin–orbit coupling.", "Within 0.3 eV of their bottom, the conduction bands have minima at Γ (one valley) and at a point near k = (0.05, 0.19, 1) (4 valleys, 0.28 eV higher). Here k is in the reciprocal axes of the conventional cell. Valleys with a barrier of under 15 meV between them count as one.", "The highest power factor is sought among the dopings of 10¹⁷ to 10²¹ per cm³ that give the coefficient the carriers' own sign, and leave the Fermi level within 0.5 eV of the gap. At 900 K it is still rising at one of those limits. At 300 and 600 K its coefficient is under 100 μV/K in size, so the carriers' own conduction of heat would leave a poor thermoelectric."], "on_the_method": {"known_error": "In our only tests with gaps over 1 eV in r²SCAN, on three oxides and TiCoSb, whose gaps reach 2.2 eV, it fell short of all 14 measured coefficients, typically by a third."}}, "run_times": {"this_property": ["r²SCAN+SOC single point with band energies, 3 runs (8 atoms, 75 k-points): from 13 s (bands at 48 k-points) to 22 s (bands at 142 k-points) on 16 vCPUs (AMD EPYC), summing to 50 s.", "BoltzTraP2, band interpolation and Boltzmann transport (8 atoms, 18 bands, 220 irreducible k-points): 11 s on 4 vCPUs (AMD EPYC).", "BoltzTraP2, band interpolation and search for valleys (8 atoms, 18 bands, 220 irreducible k-points): 4 s on 4 vCPUs (AMD EPYC).", "Together these used 14 vCPU-minutes."]}}